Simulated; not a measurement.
{"formula": "BaV7O9", "space_group": "P4/mmm", "property": "magnetic moments under pressure", "method": {"name": "r²SCAN+U (U = 1 eV on V), from cells of slightly less and more volume with the shape and atoms relaxed, at 0 K", "program": "dft", "known_error": "In our tests of r²SCAN on three strongly magnetic metals, the net moment's fall with pressure was within 12% of the measured one in two of them, but three times too small in YFe₂, and in 29 crystals whose d ln m/d ln V was 1 or more, another meta-GGA found no magnetic order in half, and typically differed by a factor of two in the rest."}, "notes": ["The remaining notes are on the crystal's structure and ground state.", "r²SCAN+U can choose the wrong magnetic order, or give one to a crystal that really has none."], "caution": "The crystal's structure or ground state is in some doubt; see the notes after the results.", "structure": {"cell": {"a": 3.992, "c": 12.031}, "sites": [["Ba", "1a", 0, 0, 0], ["V", "1d", 0.5, 0.5, 0.5], ["V", "2h", 0.5, 0.5, 0.163], ["V", "4i", 0, 0.5, 0.3331], ["O", "1c", 0.5, 0.5, 0], ["O", "2e", 0, 0.5, 0.5], ["O", "2g", 0, 0, 0.3361], ["O", "4i", 0, 0.5, 0.174]], "relaxed_in": "r²SCAN+U (U = 1 eV on V)", "starting_structure": "a guess, made by putting other elements into another crystal's structure, and relaxing or resizing it with learned potentials"}, "values": {"log_moment_slope_with_log_volume": 1.08, "hydrostatic_bulk_modulus_GPa": 165}, "ground_state": {"method": "r²SCAN+U", "program": "dft", "energy_above_hull_meV_per_atom": 186, "magnetic_order": "antiferromagnetic", "kind_of_order_is_decided_in_this_method": false}, "notes_on_the_results": {"notes": ["With 2% less and more volume (steps of 0.02 in ln V), and the shape and atoms relaxed, in the same magnetic order, the pressure changes by +3.43 and −3.16 GPa, which is a bulk modulus of 165 GPa. Each 1% of volume changes a by 0.30% and c by 0.41%.", "The integral of the spin density's size, which is 0.77 μB per atom, changes by −2.24% when squeezed and by +2.08% when stretched, so d ln m/d ln V is 1.08.", "The remaining notes are on the crystal's structure and ground state.", "The lowest calculated mixture of competing phases rests on the fitted energy of V, with which that metal's compounds are usually off by 0.1 eV for each of its atoms, and seldom by over 0.3. Alloys and other metal-rich compounds of V are left out in r²SCAN+U, and one of them might lower the mixture.", "The magnetic order is undecided, since the states that were compared may fill their orbitals differently.", "In its magnetic order, a distortion shifts atoms by up to 0.04 Å, which is averaged out in the structure that is given.", "The crystal comes out as a metal with its U, which suits insulators: a U favours moments, and an order of charges or orbitals that would open a gap can be missed."]}, "run_times": {"this_property": ["r²SCAN+U relaxation in a fixed cell, 5 runs (34 atoms, 242 k-points, spin-polarised): from 1.8 min (4 steps) to 3.2 min (6 steps) on 16 vCPUs (AMD EPYC), summing to 12 min."]}}